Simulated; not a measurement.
{"formula": "MoTeSe", "space_group": "P-6m2", "property": "effective masses", "method": {"name": "r²SCAN+rVV10 without spin–orbit coupling or phonons, as the bare bands' conductivity masses, averaged over each edge's carriers at 300 K", "program": "The DFT code and BoltzTraP2 26.3.1", "known_error": "In our tests against HSE06 with spin–orbit coupling, r²SCAN's mean masses were 8% off for the electrons of 12 semiconductors and 13% off for the holes of nine, which were mostly too light."}, "notes": ["A carrier's mass is the harmonic mean over directions.", "The distance to the next band is the least at one k-point, among the states within 0.1 eV of the edge.", "Spin–orbit coupling on its heavy atoms can change the masses markedly.", "Values are capped at 50 mₑ. A heavier mass is only rough, and the interpolation's noise can make it far too light.", "The remaining notes are on the crystal's structure and ground state.", "Without spin–orbit coupling, a narrow gap in r²SCAN+rVV10 of a compound of Sb, Te, Hg or Tl can be too wide as well as too narrow.", "With spin–orbit coupling a gap in r²SCAN+rVV10 is usually too narrow, so it needn't be nearer the real one than the gap without."], "values": {"electron_mass_mₑ": 0.71, "electron_masses_by_direction_mₑ": {"in the ab plane": 0.47, "along c": "over 50"}, "electron_density_of_states_mass_mₑ": 2.0, "effective_density_of_conduction_states_at_300_K_per_cm3": 7e+19, "conduction_bottom_at": "K", "distance_to_the_next_conduction_band_eV": 0.87, "hole_mass_mₑ": 1.4, "hole_masses_by_direction_mₑ": {"in the ab plane": 0.94, "along c": 14}, "hole_density_of_states_mass_mₑ": 2.4, "effective_density_of_valence_states_at_300_K_per_cm3": 9.3e+19, "valence_top_at": "K", "distance_to_the_next_valence_band_eV": 0.53}, "structure": {"cell": {"a": 3.418, "c": 13.646}, "sites": [["Mo", "1a", 0, 0, 0], ["Mo", "1d", "1/3", "2/3", 0.5], ["Te", "2g", 0, 0, 0.365], ["Se", "2h", "1/3", "2/3", 0.1188]], "relaxed_in": "r²SCAN+rVV10", "starting_structure": "a calculated one from the Alexandria database"}, "ground_state": {"method": "r²SCAN+rVV10", "program": "dft", "energy_above_hull_meV_per_atom": 31, "magnetic_order": "none"}, "notes_on_the_results": {"notes": ["Electrons, whose edge lies at K: 0.47 mₑ in the ab plane and 9300 along c, with a harmonic mean of 0.71. Their density-of-states mass, with all bands and valleys, is 1.99 mₑ. At the edge's own wavevector, the next band lies 0.94 eV higher. Among the states within 0.1 eV of the edge, that vertical distance falls to about 0.87 eV."]}, "run_times": {"this_property": ["r²SCAN+rVV10 single point with band energies, 4 runs (6 atoms, 243 k-points): from 10 s (bands at 1 k-point) to 27 s (bands at 154 k-points) on 4 vCPUs (AMD EPYC), summing to 68 s.", "r²SCAN+rVV10 single point with band energies, 2 runs (6 atoms, 243 k-points, bands at 320 k-points): 10 to 15 s each on 16 vCPUs (AMD EPYC).", "BoltzTraP2, band interpolation and Boltzmann transport (6 atoms, 3 bands, 248 irreducible k-points): 3 s on 4 vCPUs (AMD EPYC).", "Together these used 11 vCPU-minutes."]}}